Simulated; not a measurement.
{"title": "Infrared bands before and after a step. Neutral ligand's displacement, on β-Si₃N₄(0001) with 6.0 NH₂ and 6.0 NH per nm²: a surface N displaces CO from Ru(chd)(CO)₃", "sort": "neutral ligand's displacement", "process": "Steps of this sort occur in a precursor's half-cycle of atomic layer deposition. These molecules and this surface are one of many combinations that were calculated for comparison, and need not be a working process.", "equation": "Ru(chd)(CO)₃ → Ru(chd)(CO)₂* + CO", "notation": "A star marks what is bound to the surface. chd is 1,3-cyclohexadiene and CO is carbonyl.", "surface": "β-Si₃N₄(0001) with 6.0 NH₂ and 6.0 NH per nm²", "molecules": ["Ru(chd)(CO)₃, tricarbonyl(1,3-cyclohexadiene)ruthenium", "CO, carbon monoxide"], "series": [{"series": "on several surfaces: a surface X displaces CO from Ru(chd)(CO)₃", "what_changes": "the surface", "here": "β-Si₃N₄(0001) with 6.0 NH₂ and 6.0 NH per nm²"}, {"series": "on β-Si₃N₄(0001) with 6.0 NH₂ and 6.0 NH per nm²: a surface N displaces CO from a precursor of Ru", "what_changes": "the rest of the precursor", "here": "Ru(chd)(CO)₃"}], "method": {"structures": "The slab was cut from the bulk crystal, with five atomic planes. Its lowest layers are held at the bulk's places, and their cut bonds are capped with H. Its top was annealed with the learned potential PET-MAD-S 1.6, and r²SCAN+rVV10 then chose among several forms. The cell has r²SCAN+rVV10's own lattice constants. The crystal's own narrow channels run straight through the slab, to its held back. A learned potential (or in a few steps a rule) proposed the step's product, and r²SCAN+rVV10 in our DFT code relaxed it and the surface before the step. Lower forms may exist. The periodic cell is 13.16 by 13.16 Å at 120°, with about 10 Å of vacuum along z. For this record each method relaxed all but the 60 held atoms again, in that same cell, by our quasi-Newton optimiser on VASP's forces, to 0.015 eV/Å unless a doubt says otherwise.", "dft": "Plane-wave PAW DFT in VASP 6.6.1, with a cutoff of 520 eV, the Γ point alone, Gaussian smearing of 0.01 eV, a dipole correction, and no spin unless a note says so. A value is r²SCAN+rVV10's unless it names another method.", "vibrations": "Each method's force constants are from central differences of its forces, at ±0.03 Å, or ±0.015 Å for an H on C, N, O, F or another H. Only the atoms whose positions are listed move: the added and the reacting groups, some other groups whose bond to H the step stretches, shortens or turns, and some of the atoms that hold them. The others are held in place, and atoms that a translation of the slab relates share their constants.", "bands": "A band gathers nearby modes with one assignment, and gives their summed intensity and their mean wavenumber, weighted by the intensities of r²SCAN+rVV10's modes. Another method's modes, and those with every moving H replaced by D, are matched by overlap, and left out where that is poor. Modes under 300 cm⁻¹ aren't given, nor the slab's own, nor most that are dark because like groups move out of phase. A band's coupling is the kinetic energy that the held neighbours would have as free masses, as a share of its own. It's stated from 4%, where the band is less sure, and the band is left out from 8%, or from 30% for a ligand's own motion. Some that are given still lie among the slab's own phonons, and would mix with them.", "assignments": "Our code makes the assignments, by each bond's share of the potential energy and the bends' kinetic energies. Shares are rough for bends, and for bonds in a ring or a bridge, so a name with a share under half is unsure too. “On” lists a group's bonded neighbours, and a dash says nothing of a bond's order. Symmetric and antisymmetric compare a bridge's bonds to like atoms, and otherwise the like bonds of the atom that is named first. A skeletal bend changes the directions of the named atom's bonds to heavy atoms. Its share is scaled down above 1100 cm⁻¹, where such motion is mostly recoil. A group is called hydrogen-bonded if its H points towards a C, N, O or F within 2.2 Å, and weakly so within 2.6 Å. Those limits are 2.3 and 2.9 Å for a heavier chalcogen or halogen, and 1.8 and 2.05 Å for a hydride. A force constant is the Cartesian one between the bond's two atoms, along the bond, and not a valence one.", "intensities": "An intensity is the usual double-harmonic one, per mole of cells, for only the named directions of the field. The normal one is from the slope of the whole cell's dipole, so it includes the slab's screening, and is that for a field in the vacuum. That slope is found from the forces in fields of ±0.1 V/Å in PBEsol, and otherwise from the displacements. The in-plane one sums both directions, from PBEsol's Born charges by perturbation theory, with no dipole correction. These are rough on so few k-points, and what their sum misses zero by is taken off the slab's own heavy atoms.", "anharmonicity": "“With anharmonicity” is an estimate for stretches of H, which takes each bond as a Morse oscillator whose exponent is from DFT's forces at ±0.06 Å, with one exponent for all of a carbon's H. It's rough for hydrogen-bonded groups."}, "known_errors": ["Against 27 measured bands of groups on oxides and nitrides, mostly as powders or films, r²SCAN+rVV10's wavenumbers (with anharmonicity for stretches of H, and otherwise harmonic) are a median 1.5% off, or 27 cm⁻¹, with 11 too high. 25 are within 6%, and the worst is 9% off. Of 24 differences of 20 cm⁻¹ or more between like bands, 19 have the right sign, and their median error is 60%. 2 more measured bands couldn't be matched with a calculated one. 1 hadn't finished, and couldn't turn the verdict. That missed our marks, which were a median of 2.5%, nine in ten within 6%, four signs in five, and differences to 50%.", "Intensities weren't checked on surfaces. In 21 measured bands of 8 small gases, r²SCAN+rVV10's are a median 18% off, and lie between 0.7 and 1.6 times the measured ones, which are themselves unsure by 10 to 20%.", "The former's intensities of over 10 km/mol changed by a median of under 1% (at most 87%).", "The former's intensities of over 10 km/mol changed by a median 3% (at most 25%).", "Wavenumbers are unscaled, and are for this one structure at rest, with its periodic images moving in phase. Overtones, Fermi resonances, line widths, temperature, other conformers and sites, and coupling to groups that are held are all left out."], "before_the_step": {"moving_atoms": "Si₄N₆H₁₀", "modes_given": "25 of 60", "bands": [{"assignment": "antisymmetric N–H stretch of weakly hydrogen-bonded NH₂ on Si", "at": "N134 N143 N152 N153", "modes": 4, "harmonic_per_cm": {"r²SCAN+rVV10": 3600, "rev-vdW-DF2": 3491, "PBEsol": 3509}, "with_anharmonicity_per_cm": 3441, "harmonic_with_D_per_cm": 2654, "bond_Å": {"r²SCAN+rVV10": 1.011, "rev-vdW-DF2": 1.021, "PBEsol": 1.023}, "force_constant_eV_per_Å2": 41.8, "hydrogen_bond": "2.24 Å from H to N"}, {"assignment": "symmetric N–H stretch of weakly hydrogen-bonded NH₂ on Si", "at": "N134 N143 N152 N153", "modes": 4, "harmonic_per_cm": {"r²SCAN+rVV10": 3498, "rev-vdW-DF2": 3391, "PBEsol": 3366}, "with_anharmonicity_per_cm": 3339, "harmonic_with_D_per_cm": 2529, "normal_intensity_km_per_mol": {"r²SCAN+rVV10": 0.0, "rev-vdW-DF2": 0.2, "PBEsol": 9.0}, "bond_Å": {"r²SCAN+rVV10": 1.011, "rev-vdW-DF2": 1.021, "PBEsol": 1.023}, "force_constant_eV_per_Å2": 41.8, "hydrogen_bond": "2.24 Å from H to N"}, {"assignment": "N–H stretch of weakly hydrogen-bonded NH on two Si", "at": "N98 N101", "modes": 2, "harmonic_per_cm": {"r²SCAN+rVV10": 3394, "rev-vdW-DF2": 3260, "PBEsol": 3161}, "with_anharmonicity_per_cm": 3222, "harmonic_with_D_per_cm": 2479, "bond_Å": {"r²SCAN+rVV10": 1.021, "rev-vdW-DF2": 1.032, "PBEsol": 1.04}, "force_constant_eV_per_Å2": 38.1, "hydrogen_bond": "2.24 Å from H to N"}, {"assignment": "scissor of NH₂ on Si", "at": "N134 N143 N152 N153", "modes": 4, "harmonic_per_cm": {"r²SCAN+rVV10": 1531, "rev-vdW-DF2": 1482, "PBEsol": 1444}, "range_per_cm": [1523, 1534], "by_field_per_cm": {"normal": 1534, "in_plane": 1525}, "harmonic_with_D_per_cm": 1150}, {"assignment": "bend of NH on two Si", "at": "N98 N101", "modes": 2, "harmonic_per_cm": {"r²SCAN+rVV10": 1215, "rev-vdW-DF2": 1191, "PBEsol": 1189}, "range_per_cm": [1210, 1227], "by_field_per_cm": {"normal": 1226, "in_plane": 1215}}, {"assignment": "antisymmetric Si–N stretch of NH on two Si", "at": "N101", "coupling_percent": 5, "modes": 1, "harmonic_per_cm": {"r²SCAN+rVV10": 949, "rev-vdW-DF2": 926, "PBEsol": 931}, "bond_Å": {"r²SCAN+rVV10": 1.709, "rev-vdW-DF2": 1.718, "PBEsol": 1.718}, "force_constant_eV_per_Å2": 20.4}, {"assignment": "rock of NH₂ on Si", "at": "N134 N143 N152 N153", "share_percent": 76, "coupling_percent": 5, "modes": 4, "harmonic_per_cm": {"r²SCAN+rVV10": 882, "rev-vdW-DF2": 869, "PBEsol": 879}, "range_per_cm": [872, 908], "by_field_per_cm": {"normal": 894, "in_plane": 882}, "harmonic_with_D_per_cm": 704}, {"assignment": "Si–N stretch of NH₂ on Si", "at": "N134 N143 N152 N153", "mixed_with": "motion of the slab's own bonds (14%)", "modes": 4, "harmonic_per_cm": {"r²SCAN+rVV10": 834, "rev-vdW-DF2": 808, "PBEsol": 822}, "range_per_cm": [825, 846], "by_field_per_cm": {"normal": 846, "in_plane": 831}, "harmonic_with_D_per_cm": 791, "bond_Å": {"r²SCAN+rVV10": 1.728, "rev-vdW-DF2": 1.741, "PBEsol": 1.732}, "force_constant_eV_per_Å2": 20.2}], "strongest_left_out_for_their_coupling": ["wag of NH₂ on Si", "bend of NH on two Si", "torsion of NH₂ on Si", "symmetric Si–N stretch of NH on two Si", "antisymmetric Si–N stretch of NH on two Si", "skeletal bend at NH on two Si"], "agreement": "rev-vdW-DF2's wavenumbers lie a mean 2.8% below r²SCAN+rVV10's, and it agrees on the order of 5 of 5 pairs of bands 20 to 200 cm⁻¹ apart. PBEsol's wavenumbers lie a mean 3.1% below r²SCAN+rVV10's, and it agrees on the order of 5 of 5 pairs of bands 20 to 200 cm⁻¹ apart."}, "after_the_step": {"moving_atoms": "RuSi₄C₈H₁₈N₆O₂", "modes_given": "68 of 117", "bands": [{"assignment": "antisymmetric N–H stretch of hydrogen-bonded NH₂ on Si", "at": "N143", "modes": 1, "harmonic_per_cm": {"r²SCAN+rVV10": 3642, "rev-vdW-DF2": 3533, "PBEsol": 3518}, "with_anharmonicity_per_cm": 3484, "harmonic_with_D_per_cm": 2688, "bond_Å": {"r²SCAN+rVV10": 1.008, "rev-vdW-DF2": 1.017, "PBEsol": 1.02}, "force_constant_eV_per_Å2": 42.9, "hydrogen_bond": "2.19 Å from H to N or O"}, {"assignment": "antisymmetric N–H stretch of weakly hydrogen-bonded NH₂ on Si", "at": "N152", "modes": 1, "harmonic_per_cm": {"r²SCAN+rVV10": 3620, "rev-vdW-DF2": 3513, "PBEsol": 3511}, "with_anharmonicity_per_cm": 3463, "harmonic_with_D_per_cm": 2669, "bond_Å": {"r²SCAN+rVV10": 1.01, "rev-vdW-DF2": 1.019, "PBEsol": 1.021}, "force_constant_eV_per_Å2": 42.2, "hydrogen_bond": "2.31 Å from H to C or N"}, {"assignment": "antisymmetric N–H stretch of NH₂ on Si", "at": "N153", "modes": 1, "harmonic_per_cm": {"r²SCAN+rVV10": 3566, "rev-vdW-DF2": 3455, "PBEsol": 3482}, "with_anharmonicity_per_cm": 3408, "harmonic_with_D_per_cm": 2626, "normal_intensity_km_per_mol": {"r²SCAN+rVV10": 0.6, "rev-vdW-DF2": 0.5, "PBEsol": 0.7}, "bond_Å": {"r²SCAN+rVV10": 1.013, "rev-vdW-DF2": 1.023, "PBEsol": 1.024}, "force_constant_eV_per_Å2": 41.2}, {"assignment": "symmetric N–H stretch of hydrogen-bonded NH₂ on Si", "at": "N143", "modes": 1, "harmonic_per_cm": {"r²SCAN+rVV10": 3538, "rev-vdW-DF2": 3432, "PBEsol": 3403}, "with_anharmonicity_per_cm": 3379, "harmonic_with_D_per_cm": 2557, "bond_Å": {"r²SCAN+rVV10": 1.008, "rev-vdW-DF2": 1.017, "PBEsol": 1.02}, "force_constant_eV_per_Å2": 42.9, "hydrogen_bond": "2.20 Å from H to N or O"}, {"assignment": "symmetric N–H stretch of weakly hydrogen-bonded NH₂ on Si", "at": "N152", "modes": 1, "harmonic_per_cm": {"r²SCAN+rVV10": 3522, "rev-vdW-DF2": 3416, "PBEsol": 3395}, "with_anharmonicity_per_cm": 3365, "harmonic_with_D_per_cm": 2546, "bond_Å": {"r²SCAN+rVV10": 1.009, "rev-vdW-DF2": 1.019, "PBEsol": 1.022}, "force_constant_eV_per_Å2": 42.2, "hydrogen_bond": "2.31 Å from H to C or N"}, {"assignment": "N–H stretch of hydrogen-bonded NH on two Si", "at": "N101", "modes": 1, "harmonic_per_cm": {"r²SCAN+rVV10": 3507, "rev-vdW-DF2": 3384, "PBEsol": 3343}, "with_anharmonicity_per_cm": 3341, "harmonic_with_D_per_cm": 2563, "bond_Å": {"r²SCAN+rVV10": 1.013, "rev-vdW-DF2": 1.023, "PBEsol": 1.027}, "force_constant_eV_per_Å2": 40.8, "hydrogen_bond": "2.16 Å from H to N"}, {"assignment": "antisymmetric N–H stretch of hydrogen-bonded NH₂ on Ru and Si", "at": "N134", "modes": 1, "harmonic_per_cm": {"r²SCAN+rVV10": 3480, "rev-vdW-DF2": 3367, "PBEsol": 3364}, "with_anharmonicity_per_cm": 3321, "harmonic_with_D_per_cm": 2552, "normal_intensity_km_per_mol": {"r²SCAN+rVV10": 0.6, "rev-vdW-DF2": 0.0, "PBEsol": 0.0}, "bond_Å": {"r²SCAN+rVV10": 1.019, "rev-vdW-DF2": 1.029, "PBEsol": 1.031}, "force_constant_eV_per_Å2": 39.2, "hydrogen_bond": "2.57 Å from H to N"}, {"assignment": "symmetric N–H stretch of NH₂ on Si", "at": "N153", "modes": 1, "harmonic_per_cm": {"r²SCAN+rVV10": 3480, "rev-vdW-DF2": 3371, "PBEsol": 3393}, "with_anharmonicity_per_cm": 3321, "harmonic_with_D_per_cm": 2517, "normal_intensity_km_per_mol": {"r²SCAN+rVV10": 0.6, "rev-vdW-DF2": 2.1, "PBEsol": 0.5}, "bond_Å": {"r²SCAN+rVV10": 1.014, "rev-vdW-DF2": 1.024, "PBEsol": 1.024}, "force_constant_eV_per_Å2": 41.2}, {"assignment": "N–H stretch of weakly hydrogen-bonded NH on two Si", "at": "N98", "modes": 1, "harmonic_per_cm": {"r²SCAN+rVV10": 3457, "rev-vdW-DF2": 3346, "PBEsol": 3328}, "with_anharmonicity_per_cm": 3293, "harmonic_with_D_per_cm": 2525, "bond_Å": {"r²SCAN+rVV10": 1.017, "rev-vdW-DF2": 1.027, "PBEsol": 1.03}, "force_constant_eV_per_Å2": 39.6, "hydrogen_bond": "2.38 Å from H to N"}, {"assignment": "symmetric N–H stretch of hydrogen-bonded NH₂ on Ru and Si", "at": "N134", "modes": 1, "harmonic_per_cm": {"r²SCAN+rVV10": 3391, "rev-vdW-DF2": 3278, "PBEsol": 3227}, "with_anharmonicity_per_cm": 3226, "harmonic_with_D_per_cm": 2458, "bond_Å": {"r²SCAN+rVV10": 1.021, "rev-vdW-DF2": 1.032, "PBEsol": 1.037}, "force_constant_eV_per_Å2": 37.8, "hydrogen_bond": "2.14 Å from H to N"}, {"assignment": "C–H stretch of CH on two C and Ru", "at": "C164 C165", "modes": 2, "harmonic_per_cm": {"r²SCAN+rVV10": 3166, "rev-vdW-DF2": 3084, "PBEsol": 3097}, "range_per_cm": [3155, 3170], "by_field_per_cm": {"normal": 3170, "in_plane": 3156}, "with_anharmonicity_per_cm": 3037, "harmonic_with_D_per_cm": 2343, "normal_intensity_km_per_mol": {"r²SCAN+rVV10": 18, "rev-vdW-DF2": 16, "PBEsol": 13}, "in_plane_intensity_km_per_mol": {"PBEsol": 7.5}, "bond_Å": {"r²SCAN+rVV10": 1.085, "rev-vdW-DF2": 1.093, "PBEsol": 1.095}, "force_constant_eV_per_Å2": 32.5}, {"assignment": "C–H stretch of CH on two C and Ru", "at": "C163 C166", "modes": 2, "harmonic_per_cm": {"r²SCAN+rVV10": 3104, "rev-vdW-DF2": 3023, "PBEsol": 3045}, "range_per_cm": [3103, 3108], "with_anharmonicity_per_cm": 2974, "harmonic_with_D_per_cm": 2287, "normal_intensity_km_per_mol": {"r²SCAN+rVV10": 0.5, "rev-vdW-DF2": 0.4, "PBEsol": 0.3}, "in_plane_intensity_km_per_mol": {"PBEsol": 41}, "bond_Å": {"r²SCAN+rVV10": 1.089, "rev-vdW-DF2": 1.098, "PBEsol": 1.098}, "force_constant_eV_per_Å2": 31.1}, {"assignment": "C–H stretch of CH₂ on two C", "at": "C161", "modes": 1, "harmonic_per_cm": {"r²SCAN+rVV10": 3057, "rev-vdW-DF2": 2971, "PBEsol": 2961}, "with_anharmonicity_per_cm": 2919, "harmonic_with_D_per_cm": 2254, "normal_intensity_km_per_mol": {"r²SCAN+rVV10": 9.3, "rev-vdW-DF2": 8.9, "PBEsol": 12}, "in_plane_intensity_km_per_mol": {"PBEsol": 1.6}, "bond_Å": {"r²SCAN+rVV10": 1.094, "rev-vdW-DF2": 1.103, "PBEsol": 1.106}, "force_constant_eV_per_Å2": 29.2}, {"assignment": "antisymmetric C–H stretch of CH₂ on two C", "at": "C162", "modes": 1, "harmonic_per_cm": {"r²SCAN+rVV10": 3004, "rev-vdW-DF2": 2924, "PBEsol": 2944}, "with_anharmonicity_per_cm": 2867, "harmonic_with_D_per_cm": 2222, "normal_intensity_km_per_mol": {"r²SCAN+rVV10": 13, "rev-vdW-DF2": 11, "PBEsol": 3.8}, "in_plane_intensity_km_per_mol": {"PBEsol": 6.5}, "bond_Å": {"r²SCAN+rVV10": 1.098, "rev-vdW-DF2": 1.107, "PBEsol": 1.107}, "force_constant_eV_per_Å2": 28.3}, {"assignment": "symmetric C–H stretch of CH₂ on two C", "at": "C162", "mixed_with": "C–H stretch of CH₂ on two C (18%)", "modes": 1, "harmonic_per_cm": {"r²SCAN+rVV10": 2970, "rev-vdW-DF2": 2886, "PBEsol": 2909}, "with_anharmonicity_per_cm": 2833, "harmonic_with_D_per_cm": 2165, "normal_intensity_km_per_mol": {"r²SCAN+rVV10": 0.5, "rev-vdW-DF2": 1.5, "PBEsol": 1.0}, "in_plane_intensity_km_per_mol": {"PBEsol": 130}, "bond_Å": {"r²SCAN+rVV10": 1.1, "rev-vdW-DF2": 1.109, "PBEsol": 1.11}, "force_constant_eV_per_Å2": 27.8}, {"assignment": "C–H stretch of CH₂ on two C", "at": "C161", "modes": 1, "harmonic_per_cm": {"r²SCAN+rVV10": 2950, "rev-vdW-DF2": 2869, "PBEsol": 2895}, "with_anharmonicity_per_cm": 2812, "harmonic_with_D_per_cm": 2154, "normal_intensity_km_per_mol": {"r²SCAN+rVV10": 0.6, "rev-vdW-DF2": 0.6, "PBEsol": 0.3}, "in_plane_intensity_km_per_mol": {"PBEsol": 37}, "bond_Å": {"r²SCAN+rVV10": 1.101, "rev-vdW-DF2": 1.11, "PBEsol": 1.11}, "force_constant_eV_per_Å2": 27.5}, {"assignment": "C–O stretch of CO on Ru", "at": "O178 O180", "modes": 1, "harmonic_per_cm": {"r²SCAN+rVV10": 2017, "rev-vdW-DF2": 1958, "PBEsol": 1977}, "harmonic_with_D_per_cm": 2016, "normal_intensity_km_per_mol": {"r²SCAN+rVV10": 1.0, "rev-vdW-DF2": 1.4, "PBEsol": 0.6}, "bond_Å": {"r²SCAN+rVV10": 1.16, "rev-vdW-DF2": 1.169, "PBEsol": 1.169}, "force_constant_eV_per_Å2": 93.7}, {"assignment": "C–O stretch of CO on Ru", "at": "O178 O180", "modes": 1, "harmonic_per_cm": {"r²SCAN+rVV10": 1945, "rev-vdW-DF2": 1888, "PBEsol": 1908}, "harmonic_with_D_per_cm": 1944, "normal_intensity_km_per_mol": {"r²SCAN+rVV10": 0.4, "rev-vdW-DF2": 0.4, "PBEsol": 1.7}, "bond_Å": {"r²SCAN+rVV10": 1.163, "rev-vdW-DF2": 1.172, "PBEsol": 1.172}, "force_constant_eV_per_Å2": 91.7}, {"assignment": "scissor of NH₂ on Ru and Si", "at": "N134", "modes": 1, "harmonic_per_cm": {"r²SCAN+rVV10": 1587, "rev-vdW-DF2": 1544, "PBEsol": 1523}, "harmonic_with_D_per_cm": 1168}, {"assignment": "scissor of NH₂ on Si", "at": "N153", "modes": 1, "harmonic_per_cm": {"r²SCAN+rVV10": 1567, "rev-vdW-DF2": 1523, "PBEsol": 1503}, "harmonic_with_D_per_cm": 1165}, {"assignment": "scissor of NH₂ on Si", "at": "N143 N152", "modes": 2, "harmonic_per_cm": {"r²SCAN+rVV10": 1528, "rev-vdW-DF2": 1478, "PBEsol": 1442}, "range_per_cm": [1526, 1530], "harmonic_with_D_per_cm": 1152}, {"assignment": "scissor of CH₂ on two C", "at": "C161 C162", "share_percent": 77, "modes": 2, "harmonic_per_cm": {"r²SCAN+rVV10": 1500, "rev-vdW-DF2": 1457, "PBEsol": 1443}, "range_per_cm": [1489, 1503], "harmonic_with_D_per_cm": 1098, "normal_intensity_km_per_mol": {"r²SCAN+rVV10": 1.3, "rev-vdW-DF2": 1.1, "PBEsol": 0.0}, "in_plane_intensity_km_per_mol": {"PBEsol": 17}}, {"assignment": "C–C stretch of CH on two C and Ru", "at": "C165", "share_percent": 55, "mixed_with": "bend of CH on two C and Ru (33%)", "modes": 1, "harmonic_per_cm": {"r²SCAN+rVV10": 1459, "rev-vdW-DF2": 1424, "PBEsol": 1422}, "harmonic_with_D_per_cm": 1420, "normal_intensity_km_per_mol": {"r²SCAN+rVV10": 2.0, "rev-vdW-DF2": 2.1, "PBEsol": 3.3}, "in_plane_intensity_km_per_mol": {"PBEsol": 0.9}, "bond_Å": {"r²SCAN+rVV10": 1.424, "rev-vdW-DF2": 1.429, "PBEsol": 1.428}, "force_constant_eV_per_Å2": 29.4}, {"assignment": "bend of CH on two C and Ru", "at": "C163 C164 C165 C166", "share_percent": 44, "mixed_with": "C–C stretch of CH on two C and Ru (23%)", "modes": 2, "harmonic_per_cm": {"r²SCAN+rVV10": 1440, "rev-vdW-DF2": 1402, "PBEsol": 1389}, "range_per_cm": [1419, 1452], "harmonic_with_D_per_cm": 1341, "normal_intensity_km_per_mol": {"r²SCAN+rVV10": 0.0, "rev-vdW-DF2": 0.0, "PBEsol": 0.1}, "in_plane_intensity_km_per_mol": {"PBEsol": 1.4}}, {"assignment": "bend of CH on two C and Ru", "at": "C163 C164 C165 C166", "share_percent": 71, "mixed_with": "wag of CH₂ on two C (15%)", "modes": 1, "harmonic_per_cm": {"r²SCAN+rVV10": 1349, "rev-vdW-DF2": 1312, "PBEsol": 1300}, "normal_intensity_km_per_mol": {"r²SCAN+rVV10": 0.0, "rev-vdW-DF2": 0.0, "PBEsol": 0.0}, "in_plane_intensity_km_per_mol": {"PBEsol": 16}}, {"assignment": "wag of CH₂ on two C", "at": "C161 C162", "share_percent": 71, "mixed_with": "bend of CH on two C and Ru (20%)", "modes": 1, "harmonic_per_cm": {"r²SCAN+rVV10": 1323, "rev-vdW-DF2": 1290, "PBEsol": 1271}, "harmonic_with_D_per_cm": 1040, "normal_intensity_km_per_mol": {"r²SCAN+rVV10": 0.0, "rev-vdW-DF2": 0.0, "PBEsol": 0.0}, "in_plane_intensity_km_per_mol": {"PBEsol": 4.7}}, {"assignment": "wag of CH₂ on two C", "at": "C161 C162", "share_percent": 36, "mixed_with": "C–C stretch of CH₂ on two C (33%); C–C stretch of CH on two C and Ru (18%)", "modes": 1, "harmonic_per_cm": {"r²SCAN+rVV10": 1268, "rev-vdW-DF2": 1239, "PBEsol": 1245}, "normal_intensity_km_per_mol": {"r²SCAN+rVV10": 0.6, "rev-vdW-DF2": 0.7, "PBEsol": 0.9}, "in_plane_intensity_km_per_mol": {"PBEsol": 6.1}}, {"assignment": "twist of CH₂ on two C", "at": "C161 C162", "modes": 1, "harmonic_per_cm": {"r²SCAN+rVV10": 1254, "rev-vdW-DF2": 1214, "PBEsol": 1201}, "normal_intensity_km_per_mol": {"r²SCAN+rVV10": 0.0, "rev-vdW-DF2": 0.0, "PBEsol": 0.0}, "in_plane_intensity_km_per_mol": {"PBEsol": 0.7}}, {"assignment": "bend of NH on two Si", "at": "N98", "share_percent": 73, "modes": 1, "harmonic_per_cm": {"r²SCAN+rVV10": 1194, "rev-vdW-DF2": 1164, "PBEsol": 1147}}, {"assignment": "twist of CH₂ on two C", "at": "C161 C162", "share_percent": 70, "mixed_with": "bend of NH on two Si (16%)", "modes": 1, "harmonic_per_cm": {"r²SCAN+rVV10": 1191, "rev-vdW-DF2": 1156, "PBEsol": 1143}, "normal_intensity_km_per_mol": {"r²SCAN+rVV10": 2.0, "rev-vdW-DF2": 0.3, "PBEsol": 1.7}}, {"assignment": "bend of NH on two Si", "at": "N101", "share_percent": 69, "mixed_with": "antisymmetric Si–N stretch of NH on two Si (26%)", "modes": 1, "harmonic_per_cm": {"r²SCAN+rVV10": 1153, "rev-vdW-DF2": 1128, "PBEsol": 1119}}, {"assignment": "bend of CH on two C and Ru", "at": "C163 C164 C165 C166", "share_percent": 65, "mixed_with": "wag of CH₂ on two C (17%)", "modes": 2, "harmonic_per_cm": {"r²SCAN+rVV10": 1147, "rev-vdW-DF2": 1116, "PBEsol": 1106}, "range_per_cm": [1129, 1155], "normal_intensity_km_per_mol": {"r²SCAN+rVV10": 0.4, "rev-vdW-DF2": 0.0, "PBEsol": 0.1}}, {"assignment": "rock of CH₂ on two C", "at": "C161 C162", "share_percent": 70, "modes": 1, "harmonic_per_cm": {"r²SCAN+rVV10": 1044, "rev-vdW-DF2": 1013, "PBEsol": 1001}, "normal_intensity_km_per_mol": {"r²SCAN+rVV10": 0.0, "rev-vdW-DF2": 0.0, "PBEsol": 0.0}}, {"assignment": "twist of NH₂ on Ru and Si", "at": "N134", "share_percent": 55, "mixed_with": "wag of NH₂ on Ru and Si (21%)", "modes": 1, "harmonic_per_cm": {"r²SCAN+rVV10": 1020, "rev-vdW-DF2": 1001, "PBEsol": 1010}}, {"assignment": "C–C stretch of CH on two C and Ru", "at": "C164 C165 C166", "share_percent": 33, "mixed_with": "skeletal bend at CH on two C and Ru (19%); C–C stretch of CH₂ on two C (17%)", "modes": 1, "harmonic_per_cm": {"r²SCAN+rVV10": 1011, "rev-vdW-DF2": 989, "PBEsol": 998}, "normal_intensity_km_per_mol": {"r²SCAN+rVV10": 0.2, "rev-vdW-DF2": 0.7, "PBEsol": 0.2}, "bond_Å": {"r²SCAN+rVV10": 1.427, "rev-vdW-DF2": 1.432, "PBEsol": 1.431}, "force_constant_eV_per_Å2": 28.9}, {"assignment": "bend of CH on two C and Ru", "at": "C163 C164 C165 C166", "share_percent": 69, "modes": 1, "harmonic_per_cm": {"r²SCAN+rVV10": 1006, "rev-vdW-DF2": 975, "PBEsol": 971}, "normal_intensity_km_per_mol": {"r²SCAN+rVV10": 0.4, "rev-vdW-DF2": 0.3, "PBEsol": 0.3}, "in_plane_intensity_km_per_mol": {"PBEsol": 1.0}}, {"assignment": "wag of NH₂ on Ru and Si", "at": "N134", "share_percent": 71, "mixed_with": "twist of NH₂ on Ru and Si (15%)", "modes": 1, "harmonic_per_cm": {"r²SCAN+rVV10": 963, "rev-vdW-DF2": 947, "PBEsol": 938}}, {"assignment": "bend of CH on two C and Ru", "at": "C164 C165 C166", "share_percent": 57, "modes": 2, "harmonic_per_cm": {"r²SCAN+rVV10": 928, "rev-vdW-DF2": 907, "PBEsol": 910}, "harmonic_with_D_per_cm": 712}, {"assignment": "antisymmetric Si–N stretch of NH on two Si", "at": "N101", "share_percent": 37, "mixed_with": "bend of CH on two C and Ru (30%)", "modes": 1, "harmonic_per_cm": {"r²SCAN+rVV10": 925, "rev-vdW-DF2": 900}, "normal_intensity_km_per_mol": {"r²SCAN+rVV10": 0.4, "rev-vdW-DF2": 2.3}, "bond_Å": {"r²SCAN+rVV10": 1.71, "rev-vdW-DF2": 1.718, "PBEsol": 1.716}, "force_constant_eV_per_Å2": 20.4}, {"assignment": "C–C stretch of CH₂ on two C", "at": "C161 C162", "share_percent": 29, "mixed_with": "bend of CH on two C and Ru (28%); C–C stretch of CH on two C and Ru (17%)", "modes": 1, "harmonic_per_cm": {"r²SCAN+rVV10": 890, "rev-vdW-DF2": 870, "PBEsol": 874}, "normal_intensity_km_per_mol": {"r²SCAN+rVV10": 0.3, "rev-vdW-DF2": 0.1, "PBEsol": 0.1}, "bond_Å": {"r²SCAN+rVV10": 1.512, "rev-vdW-DF2": 1.516, "PBEsol": 1.51}, "force_constant_eV_per_Å2": 18.4}, {"assignment": "rock of NH₂ on Si", "at": "N152 N153", "share_percent": 62, "coupling_percent": 6, "modes": 2, "harmonic_per_cm": {"r²SCAN+rVV10": 883, "rev-vdW-DF2": 864, "PBEsol": 860}, "range_per_cm": [881, 885], "harmonic_with_D_per_cm": 716}, {"assignment": "Si–N stretch of NH₂ on Si", "at": "N143 N152", "share_percent": 69, "mixed_with": "motion of the slab's own bonds (15%)", "modes": 2, "harmonic_per_cm": {"r²SCAN+rVV10": 865, "rev-vdW-DF2": 838, "PBEsol": 852}, "range_per_cm": [858, 868], "by_field_per_cm": {"normal": 868, "in_plane": 862}, "harmonic_with_D_per_cm": 821, "bond_Å": {"r²SCAN+rVV10": 1.712, "rev-vdW-DF2": 1.724, "PBEsol": 1.717}, "force_constant_eV_per_Å2": 21.9}, {"assignment": "bend of CH on two C and Ru", "at": "C163 C164 C165 C166", "share_percent": 55, "mixed_with": "C–C stretch of CH₂ on two C (17%)", "modes": 3, "harmonic_per_cm": {"r²SCAN+rVV10": 860, "rev-vdW-DF2": 835, "PBEsol": 841}, "range_per_cm": [821, 865], "harmonic_with_D_per_cm": 690}, {"assignment": "rock of NH₂ on Si", "at": "N143", "share_percent": 78, "modes": 1, "harmonic_per_cm": {"r²SCAN+rVV10": 841, "rev-vdW-DF2": 822, "PBEsol": 831}, "harmonic_with_D_per_cm": 680, "normal_intensity_km_per_mol": {"r²SCAN+rVV10": 0.7, "rev-vdW-DF2": 1.1, "PBEsol": 7.3}}, {"assignment": "rock of CH₂ on two C", "at": "C161 C162", "share_percent": 55, "mixed_with": "bend of CH on two C and Ru (33%)", "modes": 1, "harmonic_per_cm": {"r²SCAN+rVV10": 813, "rev-vdW-DF2": 787, "PBEsol": 779}, "in_plane_intensity_km_per_mol": {"PBEsol": 1.4}}, {"assignment": "Si–N stretch of NH₂ on Si", "at": "N153", "share_percent": 77, "mixed_with": "motion of the slab's own bonds (18%)", "modes": 1, "harmonic_per_cm": {"r²SCAN+rVV10": 809, "rev-vdW-DF2": 779, "PBEsol": 785}, "harmonic_with_D_per_cm": 776, "bond_Å": {"r²SCAN+rVV10": 1.746, "rev-vdW-DF2": 1.762, "PBEsol": 1.759}, "force_constant_eV_per_Å2": 18.1}, {"assignment": "Si–N stretch of NH₂ on Ru and Si", "at": "N134", "share_percent": 80, "modes": 1, "harmonic_per_cm": {"r²SCAN+rVV10": 775, "rev-vdW-DF2": 745, "PBEsol": 754}, "bond_Å": {"r²SCAN+rVV10": 1.776, "rev-vdW-DF2": 1.792, "PBEsol": 1.787}, "force_constant_eV_per_Å2": 14.8}, {"assignment": "wag of NH₂ on Si", "at": "N153", "share_percent": 35, "mixed_with": "bend of NH on two Si (32%)", "coupling_percent": 7, "modes": 1, "harmonic_per_cm": {"r²SCAN+rVV10": 710, "rev-vdW-DF2": 700, "PBEsol": 709}}, {"assignment": "skeletal bend at CH on two C and Ru", "at": "C163 C164 C165", "share_percent": 52, "mixed_with": "antisymmetric Ru–C stretch of CH on two C and Ru (24%)", "modes": 1, "harmonic_per_cm": {"r²SCAN+rVV10": 645, "rev-vdW-DF2": 625, "PBEsol": 635}, "harmonic_with_D_per_cm": 582, "normal_intensity_km_per_mol": {"r²SCAN+rVV10": 0.0, "rev-vdW-DF2": 0.6, "PBEsol": 0.4}}, {"assignment": "skeletal bend at Ru on six C and N", "at": "Ru160", "share_percent": 30, "mixed_with": "skeletal bend at C on O and Ru (28%); skeletal bend at CH on two C and Ru (16%)", "coupling_percent": 4, "modes": 1, "harmonic_per_cm": {"r²SCAN+rVV10": 631, "rev-vdW-DF2": 610, "PBEsol": 620}}, {"assignment": "skeletal bend at C on O and Ru", "at": "C177 C179", "share_percent": 43, "mixed_with": "skeletal bend at Ru on six C and N (35%)", "coupling_percent": 5, "modes": 1, "harmonic_per_cm": {"r²SCAN+rVV10": 612, "rev-vdW-DF2": 589, "PBEsol": 600}, "harmonic_with_D_per_cm": 604, "normal_intensity_km_per_mol": {"r²SCAN+rVV10": 0.0, "rev-vdW-DF2": 0.2, "PBEsol": 0.0}}, {"assignment": "skeletal bend at CH on two C and Ru", "at": "C163 C164 C165 C166", "share_percent": 37, "mixed_with": "skeletal bend at Ru on six C and N (27%); skeletal bend at C on O and Ru (17%)", "modes": 2, "harmonic_per_cm": {"r²SCAN+rVV10": 546, "rev-vdW-DF2": 527, "PBEsol": 529}, "harmonic_with_D_per_cm": 512}, {"assignment": "symmetric Ru–C stretch of C on O and Ru", "at": "C179", "share_percent": 67, "coupling_percent": 5, "modes": 1, "harmonic_per_cm": {"r²SCAN+rVV10": 499, "rev-vdW-DF2": 484, "PBEsol": 503}, "harmonic_with_D_per_cm": 495, "normal_intensity_km_per_mol": {"r²SCAN+rVV10": 0.3, "rev-vdW-DF2": 0.3, "PBEsol": 0.0}, "bond_Å": {"r²SCAN+rVV10": 1.882, "rev-vdW-DF2": 1.889, "PBEsol": 1.874}, "force_constant_eV_per_Å2": 11.2}, {"assignment": "skeletal bend at C on O and Ru", "at": "C177 C179", "share_percent": 44, "mixed_with": "antisymmetric Ru–C stretch of C on O and Ru (27%); skeletal bend at Ru on six C and N (20%)", "modes": 1, "harmonic_per_cm": {"r²SCAN+rVV10": 454, "rev-vdW-DF2": 438, "PBEsol": 451}, "harmonic_with_D_per_cm": 454, "normal_intensity_km_per_mol": {"r²SCAN+rVV10": 0.0, "rev-vdW-DF2": 0.0, "PBEsol": 0.2}}, {"assignment": "Ru–C stretch of CH on two C and Ru", "at": "C164 C165", "share_percent": 52, "mixed_with": "skeletal bend at CH on two C and Ru (31%)", "modes": 1, "harmonic_per_cm": {"r²SCAN+rVV10": 445, "rev-vdW-DF2": 434, "PBEsol": 447}, "harmonic_with_D_per_cm": 404, "normal_intensity_km_per_mol": {"r²SCAN+rVV10": 0.3, "rev-vdW-DF2": 0.2, "PBEsol": 0.2}, "in_plane_intensity_km_per_mol": {"PBEsol": 0.2}, "bond_Å": {"r²SCAN+rVV10": 2.158, "rev-vdW-DF2": 2.164, "PBEsol": 2.143}, "force_constant_eV_per_Å2": 8.3}, {"assignment": "antisymmetric Ru–C stretch of CH on two C and Ru", "at": "C163 C164 C165 C166", "share_percent": 52, "mixed_with": "skeletal bend at CH on two C and Ru (24%)", "modes": 1, "harmonic_per_cm": {"r²SCAN+rVV10": 328, "rev-vdW-DF2": 319, "PBEsol": 330}, "harmonic_with_D_per_cm": 313, "normal_intensity_km_per_mol": {"r²SCAN+rVV10": 0.1, "rev-vdW-DF2": 0.1, "PBEsol": 0.0}, "bond_Å": {"r²SCAN+rVV10": 2.2, "rev-vdW-DF2": 2.207, "PBEsol": 2.19}, "force_constant_eV_per_Å2": 4.8}], "strongest_left_out_for_their_coupling": ["skeletal bend at Si on four N", "wag of NH₂ on Si", "symmetric Si–N stretch of NH on two Si", "torsion of NH₂ on Si", "antisymmetric Si–N stretch of NH on two Si", "antisymmetric Ru–C stretch of C on O and Ru"], "agreement": "rev-vdW-DF2's wavenumbers lie a mean 2.8% below r²SCAN+rVV10's, and it agrees on the order of 249 of 249 pairs of bands 20 to 200 cm⁻¹ apart. PBEsol's wavenumbers lie a mean 2.6% below r²SCAN+rVV10's, and it agrees on the order of 232 of 236 pairs of bands 20 to 200 cm⁻¹ apart."}, "difference_spectrum": {"about": "r²SCAN+rVV10's harmonic spectrum of the moving groups alone, after the step less before, for a field along the normal, with Gaussian lines 20 cm⁻¹ wide at half height. These are its largest peaks above 1110 cm⁻¹ that come from the bands given, each as the km/mol of one line of the same height. A band that only shifts makes a loss beside a gain, though one of the two can be too low or too weak to be listed. Gases aren't included. Nor are any groups that were held, whose intensities can change by as much or more, as an adsorbate screens or turns them.", "peaks": [{"per_cm": 3642, "mostly": "antisymmetric N–H stretch of hydrogen-bonded NH₂ on Si"}, {"per_cm": 3600, "mostly": "antisymmetric N–H stretch of weakly hydrogen-bonded NH₂ on Si"}, {"per_cm": 3537, "mostly": "symmetric N–H stretch of hydrogen-bonded NH₂ on Si"}, {"per_cm": 3510, "mostly": "N–H stretch of hydrogen-bonded NH on two Si"}, {"per_cm": 3397, "mostly": "N–H stretch of weakly hydrogen-bonded NH on two Si"}, {"per_cm": 3170, "mostly": "C–H stretch of CH on two C and Ru"}, {"per_cm": 3004, "mostly": "antisymmetric C–H stretch of CH₂ on two C"}, {"per_cm": 1567, "mostly": "scissor of NH₂ on Si"}, {"per_cm": 1535, "mostly": "scissor of NH₂ on Si"}, {"per_cm": 1226, "mostly": "bend of NH on two Si"}, {"per_cm": 1193, "mostly": "bend of NH on two Si"}, {"per_cm": 1153, "mostly": "bend of NH on two Si"}], "held_groups": "By PBEsol's forces in fields of ±0.1 V/Å, and with each bond as a local mode, the held bonds' stretches' summed normal intensity goes from 183 to 149 km/mol for 17 N–H."}, "run_times": ["r²SCAN+rVV10 relaxation in VASP, after a rough warm-up in PBEsol, 2 runs (159 to 178 atoms): 837 to 2,706 s each on 32 vCPUs (AMD EPYC).", "r²SCAN+rVV10 force constants and dipole derivatives by finite differences in VASP, after a rough warm-up in PBEsol, 21 runs (159 to 178 atoms): 1,017 to 24,931 s each on 32 vCPUs (AMD EPYC, Intel Xeon).", "rev-vdW-DF2 relaxation in VASP, after a rough warm-up in PBEsol, 2 runs (159 to 178 atoms): 1,133 to 4,613 s each on 16 vCPUs (AMD EPYC, Intel Xeon).", "rev-vdW-DF2 force constants and dipole derivatives by finite differences in VASP, after a rough warm-up in PBEsol, 18 runs (159 to 178 atoms): 921 to 11,879 s each on 16 vCPUs (AMD EPYC, Intel Xeon).", "PBEsol relaxation in VASP, after a rough warm-up in PBEsol, 2 runs (159 to 178 atoms): 748 to 3,411 s each on 16 vCPUs (AMD EPYC).", "PBEsol force constants and dipole derivatives by finite differences in VASP, after a rough warm-up in PBEsol, 18 runs (159 to 178 atoms): 555 to 6,285 s each on 16 vCPUs (AMD EPYC, Intel Xeon).", "PBEsol Born charges by perturbation theory in VASP, after a rough warm-up in PBEsol, 2 runs (159 to 178 atoms): 1,515 to 1,952 s each on 16 vCPUs (AMD EPYC).", "PBEsol forces in two fields along the normal in VASP, after a rough warm-up in PBEsol, 2 runs (159 to 178 atoms): 367 to 999 s each on 16 vCPUs (AMD EPYC)."]}